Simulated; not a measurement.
{"formula": "BaCN2", "space_group": "R-3c", "property": "lattice thermal conductivity", "of": {"temperature_K": 300}, "method": {"name": "harmonic phonons by finite displacements in r²SCAN", "program": "Our DFT code for the forces and phonopy 4.13 for the interpolation, with our own scripts for the force constants and sums", "known_error": "In our tests of r²SCAN, 11 of 136 crystals with a measured structure had an imaginary mode, and in 7 crystals whose lowest mode was at 20i to 73i cm⁻¹, VASP's lay within 9 cm⁻¹ of it."}, "notes": ["The remaining notes are on the crystal's structure and ground state.", "A real form can lie above another if it is made at high pressure or temperature. DFT can also misrank two forms, as r²SCAN puts rutile above anatase, and hcp Co above bcc.", "The gap in r²SCAN is typically 20 to 30% too narrow, by our tests."], "caution": "Some of these results are doubtful; see the notes after them.", "structure": {"cell": {"a": 14.879, "c": 7.522}, "sites": [["Ba", "18e", 0.2084, 0, 0.25], ["C", "18e", 0.783, 0, 0.25], ["N", "36f", 0.0465, 0.2392, 0.8931]], "relaxed_in": "r²SCAN", "starting_structure": "a calculated one from the Materials Project"}, "values": {"conductivity_W_per_m_K": null}, "ground_state": {"method": "r²SCAN", "program": "our DFT code", "energy_above_hull_meV_per_atom": 53, "magnetic_order": "none"}, "notes_on_the_results": {"notes": ["No conductivity was calculated, since the Boltzmann equation needs every phonon to be real.", "There are imaginary modes at 1 of the 4 wavevectors that were calculated. The lowest calculated mode is 33i cm⁻¹ at Γ. It has 60% of its kinetic energy on Ba and 40% on N, and moves the atoms mostly perpendicular to c. N moves furthest. So the crystal would distort at 0 K, unless zero-point motion prevents it. Heat can make such a structure stable, which harmonic phonons can't show.", "The remaining notes are on the crystal's structure and ground state.", "The crystal lies 53 meV per atom above another structure of this formula, one from our own calculations in space group I4/mcm."]}, "run_times": {"this_property": ["Our DFT code, r²SCAN single point (24 atoms, 32 k-points): 19 s on 4 vCPUs (AMD EPYC).", "Our DFT code, r²SCAN single point, 57 runs: from 10 s (24 atoms, 32 k-points) to 29 s (48 atoms, 16 k-points) on 16 vCPUs (AMD EPYC), summing to 17 min.", "Our DFT code, r²SCAN DFPT permittivity and Born charges with their ground state (24 atoms, 32 k-points, further k-points of its own for the field's response): 37 s on 16 vCPUs (AMD EPYC).", "phonopy, phonon spectrum and thermal properties from given force constants (24 atoms): 4 s on 4 vCPUs (AMD EPYC).", "phonopy, phonon density of states from given force constants (24 atoms): 2 s on 4 vCPUs (AMD EPYC).", "Together these used 4.8 vCPU-hours."]}}